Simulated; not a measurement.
{"formula": "SiO2", "space_group": "P2_12_12_1", "property": "electric field gradients and quadrupole couplings", "method": {"name": "r²SCAN", "program": "dft", "known_error": "In our tests on 74 crystals, 83 quadrupole couplings of various elements lay typically 10% from the measured ones, and within 25% four times in five, though small ones can be far off."}, "notes": ["The gradients are for atoms at rest. Vzz is the tensor's principal value of largest size. A coupling is the size of eQVzz/h, for the isotope's tabulated quadrupole moment Q (Stone, IAEA, INDC(NDS)-0833, 2021). A site's number counts its element's sites in the structure's order.", "The remaining notes are on the crystal's structure and ground state.", "A real form can lie above another if it is made at high pressure or temperature. DFT can also misrank two forms, as r²SCAN puts rutile above anatase, and hcp Co above bcc.", "The gap in r²SCAN is typically 20 to 30% too narrow, by our tests."], "caution": "The crystal's structure or ground state is in some doubt; see the notes after the results.", "values": {"sites": {"Si1": {"Vzz_1e21_V_per_m2": 0.31, "asymmetry": 0.57}, "Si2": {"Vzz_1e21_V_per_m2": 0.36, "asymmetry": 0.61}, "Si3": {"Vzz_1e21_V_per_m2": -0.45, "asymmetry": 0.6}, "Si4": {"Vzz_1e21_V_per_m2": 0.33, "asymmetry": 0.24}, "Si5": {"Vzz_1e21_V_per_m2": -0.41, "asymmetry": 0.32}, "Si6": {"Vzz_1e21_V_per_m2": 0.3, "asymmetry": 0.47}, "O1": {"Vzz_1e21_V_per_m2": 9.91, "asymmetry": 0.02, "Vzz_axis": "towards a neighbouring Si", "isotope": "17O", "quadrupole_coupling_size_MHz": 6.13, "highest_NQR_line_MHz": 1.84}, "O2": {"Vzz_1e21_V_per_m2": 9.52, "asymmetry": 0.13, "Vzz_axis": "at 14° to its shortest bond (to Si)", "isotope": "17O", "quadrupole_coupling_size_MHz": 5.89, "highest_NQR_line_MHz": 1.76}, "O3": {"Vzz_1e21_V_per_m2": 9.89, "asymmetry": 0.02, "Vzz_axis": "towards a neighbouring Si", "isotope": "17O", "quadrupole_coupling_size_MHz": 6.12, "highest_NQR_line_MHz": 1.84}, "O4": {"Vzz_1e21_V_per_m2": 9.9, "asymmetry": 0.02, "Vzz_axis": "towards a neighbouring Si", "isotope": "17O", "quadrupole_coupling_size_MHz": 6.13, "highest_NQR_line_MHz": 1.84}, "O5": {"Vzz_1e21_V_per_m2": 9.12, "asymmetry": 0.15, "Vzz_axis": "at 17° to its shortest bond (to Si)", "isotope": "17O", "quadrupole_coupling_size_MHz": 5.64, "highest_NQR_line_MHz": 1.69}, "O6": {"Vzz_1e21_V_per_m2": 8.97, "asymmetry": 0.21, "Vzz_axis": "at 18° to its shortest bond (to Si)", "isotope": "17O", "quadrupole_coupling_size_MHz": 5.55, "highest_NQR_line_MHz": 1.65}, "O7": {"Vzz_1e21_V_per_m2": 10.0, "asymmetry": 0.03, "Vzz_axis": "towards a neighbouring Si", "isotope": "17O", "quadrupole_coupling_size_MHz": 6.22, "highest_NQR_line_MHz": 1.86}, "O8": {"Vzz_1e21_V_per_m2": 8.97, "asymmetry": 0.23, "Vzz_axis": "at 18° to its shortest bond (to Si)", "isotope": "17O", "quadrupole_coupling_size_MHz": 5.55, "highest_NQR_line_MHz": 1.65}, "O9": {"Vzz_1e21_V_per_m2": 8.97, "asymmetry": 0.21, "Vzz_axis": "at 18° to its shortest bond (to Si)", "isotope": "17O", "quadrupole_coupling_size_MHz": 5.56, "highest_NQR_line_MHz": 1.65}, "O10": {"Vzz_1e21_V_per_m2": 9.1, "asymmetry": 0.2, "Vzz_axis": "at 18° to its shortest bond (to Si)", "isotope": "17O", "quadrupole_coupling_size_MHz": 5.63, "highest_NQR_line_MHz": 1.68}, "O11": {"Vzz_1e21_V_per_m2": 9.15, "asymmetry": 0.2, "Vzz_axis": "at 18° to its shortest bond (to Si)", "isotope": "17O", "quadrupole_coupling_size_MHz": 5.66, "highest_NQR_line_MHz": 1.68}, "O12": {"Vzz_1e21_V_per_m2": 9.09, "asymmetry": 0.19, "Vzz_axis": "at 18° to its shortest bond (to Si)", "isotope": "17O", "quadrupole_coupling_size_MHz": 5.63, "highest_NQR_line_MHz": 1.68}}}, "structure": {"cell": {"a": 4.929, "b": 8.3, "c": 26.396}, "sites": [["Si", "4a", 0.0096, 0.1856, 0.028], ["Si", "4a", -0.0101, 0.7972, 0.3606], ["Si", "4a", -0.0111, 0.8315, 0.6956], ["Si", "4a", 0.1523, 0.6715, 0.1379], ["Si", "4a", 0.1522, 0.7059, 0.806], ["Si", "4a", 0.1512, 0.8111, 0.0281], ["O", "4a", 0.1185, 0.5138, 0.8044], ["O", "4a", 0.0719, 0.7395, 0.0828], ["O", "4a", 0.1182, 0.4793, 0.1385], ["O", "4a", 0.1163, 0.0033, 0.0287], ["O", "4a", 0.0865, 0.7411, 0.4162], ["O", "4a", 0.0375, 0.2313, 0.515], ["O", "4a", 0.0789, 0.7804, 0.7516], ["O", "4a", 0.0363, 0.2527, 0.3192], ["O", "4a", 0.0364, 0.2842, 0.6505], ["O", "4a", 0.2463, 0.8192, 0.6579], ["O", "4a", 0.2467, 0.786, 0.3228], ["O", "4a", 0.2473, 0.6975, 0.5097]], "relaxed_in": "r²SCAN", "starting_structure": "a measured one from the Crystallography Open Database"}, "ground_state": {"method": "r²SCAN", "program": "dft", "energy_above_hull_meV_per_atom": 10, "magnetic_order": "none"}, "notes_on_the_results": {"notes": ["By Löwdin's projections, O1's p orbital along the axis of Vzz holds 1.60 electrons, and the two across it 1.83 each on average; O4's p orbital along the axis of Vzz holds 1.60 electrons, and the two across it 1.83 each on average; O7's p orbital along the axis of Vzz holds 1.60 electrons, and the two across it 1.83 each on average. These counts move charge from anions to cations, so they compare only between sites with like neighbours, and to about 0.03 electron. In our tests such counts followed large changes of a gradient, but not always those of about 10%.", "The remaining notes are on the crystal's structure and ground state.", "The crystal lies 10 meV per atom above another structure of this formula, a measured one (COD 9005017) in space group P3_221."]}, "run_times": {"this_property": ["r²SCAN single point with electric field gradients (72 atoms, 36 k-points): 32 s on 16 vCPUs (AMD EPYC).", "r²SCAN single point (72 atoms, 36 k-points): 38 s on 16 vCPUs (AMD EPYC).", "Together these used 19 vCPU-minutes."]}}